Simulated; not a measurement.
{"formula": "TiCr2AlC2", "space_group": "P6_3/mmc", "property": "surface energy and work function", "of": {"face": "(0 0 0 1)", "terminations": ["Cr, with C at 1.04 Å beneath it as cut", "Al, with Cr at 2.12 Å beneath it as cut"]}, "method": {"name": "r²SCAN on a slab", "program": "dft", "known_error": "In our r²SCAN tests on four faces of Fe and Ni, work functions were 0.25 to 1.0 eV too low, and Fe's mean surface energy matched measurement; other magnets' are untested."}, "notes": ["The slab was started in the crystal's magnetic order, and no other was tried at the face.", "The surface stress is rough: in our test on one face of a metal, it went from 0.8 to 1.9 N/m with the mesh and the thickness.", "The moments are sizes, for each element's outermost atoms, however deep those lie. Each is within a sphere whose radius is about 0.4 of its atom's shortest bond, so a change in that bond at the face changes the value by that alone.", "The cut breaks 40.2 Cr–Al (2.70 to 2.73 Å) bonds per nm², for the two new faces together.", "The slab's two sides differ, so its energy and stress are their means, and any pair of numbers is in the order of the terminations.", "The slab is bare and stoichiometric. A learned potential (PET-OMat) chose its cut and starting positions, from which r²SCAN relaxed it, with its middle held. A reconstruction may have been missed, and no other thickness was tried.", "The remaining notes are on the crystal's structure and ground state.", "r²SCAN can give a metal moments that are too large, or that the real one lacks, and can choose the wrong order."], "caution": "The crystal's structure or ground state is in some doubt; see the notes after the results.", "values": {"mean_surface_energy_J_per_m2": 2.29, "work_function_eV": [4.56, 4.45], "mean_tensile_surface_stress_averaged_over_directions_N_per_m": -0.2, "outer_atoms_move_out_from_slab_middle_A": [{"Cr": -0.04}, {"Al": 0.02}], "moment_within_spheres_of_topmost_atoms_μB": [{"Cr": 1.98}, {"Cr": 1.61}], "their_moment_within_spheres_in_the_crystal_μB": [{"Cr": 1.56}, {"Cr": 1.56}]}, "structure": {"cell": {"a": 2.937, "c": 17.887}, "sites": [["Ti", "2a", 0, 0, 0], ["Cr", "4f", "1/3", "2/3", 0.1316], ["Al", "2b", 0, 0, 0.25], ["C", "4f", "1/3", "2/3", 0.5737]], "relaxed_in": "r²SCAN", "starting_structure": "a calculated one from the Materials Cloud three-dimensional crystals database, as copied in the data set Massive Atomic Diversity", "slab": {"atoms": 48, "thickness_A": 17.9, "surface_cell": {"a": 5.09, "b": 5.87, "gamma": 90.0}}}, "ground_state": {"method": "r²SCAN", "program": "dft", "energy_above_hull_meV_per_atom": 0, "magnetic_order": "antiferromagnetic"}, "notes_on_the_results": {"notes": ["The remaining notes are on the crystal's structure and ground state.", "A non-collinear magnetic order, of which none was calculated, is likely to be lower.", "In its magnetic order, a distortion shifts atoms by up to 0.01 Å, which is averaged out in the structure that is given."]}, "run_times": {"this_property": ["The learned potential PET-OMat, first guess at the structure, which DFT may not use (48 atoms): 13 s on 4 vCPUs (AMD EPYC).", "The learned potential PET-OMat, screening and relaxations of candidate slabs, 5 runs: from 11 s (at most 96 atoms) to 2.8 min (at most 164 atoms, 1 face) on 16 vCPUs (AMD EPYC), summing to 7.8 min.", "r²SCAN relaxation in a fixed cell, 2 runs (spin-polarised, cell with vacuum): 1.9 min (48 atoms, 56 k-points, 5 steps) and 5.4 min (144 atoms, 21 k-points, 8 steps) on 16 vCPUs (AMD EPYC).", "r²SCAN relaxation in a fixed cell (144 atoms, 14 k-points, spin-polarised, cell with vacuum, 6 steps): 3.9 min on 32 vCPUs (AMD EPYC).", "r²SCAN single point (144 atoms, 40 k-points, spin-polarised, cell with vacuum): 4.6 min on 32 vCPUs (AMD EPYC).", "r²SCAN single point, 4 runs (48 atoms, spin-polarised): from 2.0 min (110 k-points, cell with vacuum) to 3.3 min (420 k-points) on 16 vCPUs (AMD EPYC), summing to 10 min.", "r²SCAN single point (144 atoms, 30 k-points, spin-polarised, cell with vacuum): 9.6 min on 16 vCPUs (AMD EPYC).", "Together these used 14 vCPU-hours.", "These runs were for 3 cuts of its faces together."]}}